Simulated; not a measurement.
{"formula": "SrC2", "space_group": "I4/mmm", "property": "relaxed structure and ground state", "method": {"name": "PBE", "program": "VASP 6.6.1", "in_general": "The crystal is relaxed with density functional theory in VASP, a plane-wave PAW code, using PBE, a GGA functional, with spin. DFT starts from a learned potential's guess (PET-MAD or PET-OMat) where that lies near the starting structure, and from the starting structure too where the guess goes far. A few collinear magnetic orders are tried wherever a moment survives, and the relaxation keeps the starting symmetry unless such an order lowers it. All this is at 0 K, for perfectly ordered crystals, without zero-point energy, spin–orbit coupling, a Hubbard U or long-range dispersion forces. VASP gives the energies, forces and stresses, and our own optimiser moves the atoms and the cell, with the stress corrected for the finite cutoff."}, "values": {"volume_Å3_per_atom": 19.3, "density_g_per_cm3": 3.2, "formation_energy_eV_per_atom": 0.024, "band_gap_eV": 1.69, "least_direct_gap_eV": 2.48, "magnetic_order": "none"}, "structure": {"cell": {"a": 4.124, "c": 6.807}, "sites": [["Sr", "2a", 0, 0, 0], ["C", "4e", 0, 0, 0.4073]], "relaxed_in": "PBE", "starting_structure": "a calculated one from the Materials Project", "before_relaxation": {"space_group": "I4/mmm", "cell": {"a": 4.098, "c": 6.813}, "sites": [["Sr", "2a", 0, 0, 0], ["C", "4e", 0, 0, 0.4079]]}}, "notes_on_the_results": {"notes": ["Relaxed SrC₂: space group I4/mmm, 3 atoms in the primitive cell, 19.30 Å³ per atom, 3.20 g/cm³", "Neighbours: Sr has 10 C (2 at 2.77 and 8 at 2.98 Å). C has 1 C at 1.26 Å and 5 Sr (1 at 2.77 and 4 at 2.98 Å).", "Formation energy: 0.024 eV per atom, from fcc Sr (space group Fm-3m) and graphite (space group P6_3/mmc).", "Magnetism: no moments survive from a start with parallel spins.", "Band gap (PBE): 1.69 eV, indirect, from a point near k = (0, 0, 0.77) to the zone-boundary point k = (0.5, 0.5, 0). The least direct gap is 2.48 eV, at the zone-boundary point k = (0.5, 0.5, 0). Here k is in the reciprocal axes of the conventional cell."]}, "run_times": {"this_calculation": ["VASP, PBE single point, 2 runs (3 atoms): 9 s (7×7×7 k-mesh) and 10 s (75 k-points, spin-polarised, light settings) on 16 vCPUs (Intel Xeon).", "The learned potential PET-OMat, finite-difference Hessian to precondition DFT's relaxation (3 atoms): 11 s on 4 vCPUs (AMD EPYC).", "VASP, PBE relaxation (3 atoms, 75 k-points, 3 steps): 12 s on 16 vCPUs (AMD EPYC).", "VASP, PBE single point with band energies (3 atoms, 144 k-points, bands at 139 k-points): 16 s on 16 vCPUs (Intel Xeon).", "Together these used 13 vCPU-minutes."]}}